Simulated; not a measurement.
{"formula": "Sr2BiNbO6", "space_group": "Pn-3", "property": "lattice thermal conductivity", "of": {"temperature_K": 300}, "method": {"name": "harmonic phonons by finite displacements in r²SCAN", "program": "Our DFT code for the forces and phonopy 4.13 for the interpolation, with our own scripts for the force constants and sums", "known_error": "In our tests of r²SCAN, 11 of 136 crystals with a measured structure had an imaginary mode, and in 7 crystals whose lowest mode was at 20i to 73i cm⁻¹, VASP's lay within 9 cm⁻¹ of it."}, "notes": ["The vibrations are calculated without spin–orbit coupling, which can shift them with such heavy atoms.", "The remaining notes are on the crystal's structure and ground state.", "With spin–orbit coupling a gap in r²SCAN is usually too narrow, so it needn't be nearer the real one than the gap without."], "caution": "Some of these results are doubtful; see the notes after them.", "values": {"conductivity_W_per_m_K": null}, "structure": {"origin_choice": 2, "cell": {"a": 8.419}, "sites": [["Sr", "2a", 0.25, 0.25, 0.25], ["Sr", "6d", 0.25, 0.75, 0.75], ["Bi", "4b", 0, 0, 0], ["Nb", "4c", 0.5, 0.5, 0.5], ["O", "24h", 0.0364, 0.5449, 0.7703]], "relaxed_in": "r²SCAN", "starting_structure": "a calculated one from the Materials Project"}, "ground_state": {"method": "r²SCAN", "program": "our DFT code", "energy_above_hull_meV_per_atom": 78, "magnetic_order": "none"}, "notes_on_the_results": {"notes": ["No conductivity was calculated, since the Boltzmann equation needs every phonon to be real.", "There are imaginary modes at 4 of the 4 wavevectors that were calculated. The lowest calculated mode is 114i cm⁻¹ at Γ. It has 65% of its kinetic energy on O and 33% on Sr. O moves furthest. So the crystal would distort at 0 K, unless zero-point motion prevents it. Heat can make such a structure stable, which harmonic phonons can't show.", "The remaining notes are on the crystal's structure and ground state.", "The ground state's band edges weren't searched for again with spin–orbit coupling, so its gap with that may be too wide.", "Without spin–orbit coupling, a wide gap in r²SCAN of an oxide of Bi is typically within about 10% of the measured edge of absorption."]}, "run_times": {"this_property": ["Our DFT code, r²SCAN single point (40 atoms, 32 k-points): 19 s on 4 vCPUs (AMD EPYC).", "Our DFT code, r²SCAN single point, 51 runs: from 17 s (40 atoms, 32 k-points) to 2.3 min (80 atoms, 16 k-points) on 16 vCPUs, summing to 50 min.", "Our DFT code, r²SCAN DFPT permittivity and Born charges with their ground state (40 atoms, 32 k-points, further k-points of its own for the field's response): 61 s on 16 vCPUs (AMD EPYC).", "phonopy, phonon spectrum and thermal properties from given force constants (40 atoms): 12 s on 4 vCPUs (Intel Xeon).", "phonopy, phonon density of states from given force constants (40 atoms): 3 s on 4 vCPUs (Intel Xeon).", "Together these used 14 vCPU-hours."]}}